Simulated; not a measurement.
{"formula": "MgFe6Ge6", "space_group": "Immm", "property": "altermagnetism and spin splitting", "method": {"name": "r²SCAN", "program": "dft", "known_error": "Its classing of a given order agreed with a second analysis for all 137 antiferromagnets in our tests, so it is as sure as the calculated order and structure."}, "notes": ["The remaining notes are on the crystal's structure and ground state.", "r²SCAN puts the magnetic metals Cr, Fe and Co too low in energy beside many of their compounds, so one that has been made can seem unstable, most of all where that element is among its competing phases.", "r²SCAN can give a metal moments that are too large, or that the real one lacks, and can choose the wrong order."], "values": {"is_altermagnet": false, "largest_spin_moment_within_a_sphere_μB": 2.49, "best_other_order_less_best_altermagnet_meV_per_magnetic_atom": -129}, "measured": ["Measured on Mg(FeGe)6 (P6/mmm): ordered moment 1.59 μB (for Fe, powder neutron diffraction)."], "structure": {"cell": {"a": 5.071, "b": 8.095, "c": 8.778}, "sites": [["Mg", "2a", 0, 0, 0], ["Fe", "4h", 0, 0.2481, 0.5], ["Fe", "8k", 0.25, 0.25, 0.25], ["Ge", "4g", 0, 0.3412, 0], ["Ge", "4i", 0, 0, 0.3314], ["Ge", "4j", 0.5, 0, 0.1634]], "relaxed_in": "r²SCAN", "starting_structure": "a calculated one from the Alexandria database"}, "ground_state": {"method": "r²SCAN", "program": "dft", "energy_above_hull_meV_per_atom": 29, "magnetic_order": "antiferromagnetic"}, "notes_on_the_results": {"notes": ["In the calculated order, spins are parallel out to 2.54 Å, and opposed in all of the Fe1–Fe1 pairs at 4.02 Å and in all of the Fe2–Fe2 pairs at 4.05 Å. An element's sites are numbered as they come in the structure. The real crystal's pattern can be another.", "It isn't an altermagnet, since a translation takes one spin's atoms to the other's, which makes the two spins' bands the same at every k-point. Of the orders that were searched, the best altermagnet lies 129 meV per Fe higher. That compares the best order of each sort on the structure and k-points of the search's rougher runs, and so leaves out what each gains by relaxing."]}}